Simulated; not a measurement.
{"material": "A free film of polar orthorhombic (Pca2₁) Hf0.5Zr0.5O2 with (111) faces, 5 layers of cations thick, at its crystal's own lattice, with 3 × (NH3 taken up) on each face of the cell", "series": ["A free film of polar orthorhombic (Pca2₁) Hf0.5Zr0.5O2 with (111) faces, 5 layers of cations thick, at its crystal's own lattice, with both faces ended alike. What changes is the ending.", "A free film of a compound in the phase polar orthorhombic (Pca2₁) with (111) faces, 5 layers of cations thick, at its crystal's own lattice, with 3 × (NH3 taken up) on each face of the cell. What changes is the compound.", "A free film of Hf0.5Zr0.5O2 with faces that come from the fluorite cube's {111}, 5 layers of cations thick, at its crystal's own lattice, with 3 × (NH3 taken up) on each face of the cell. What changes is the phase and its face.", "A free film of polar orthorhombic (Pca2₁) Hf0.5Zr0.5O2 with (111) faces, 5 layers of cations thick, at its crystal's own lattice, with n × (NH3 taken up) on each face of the cell. What changes is the number n."], "method": "Plane-wave PAW DFT in VASP 6.6.1, with static nuclei and a 600 eV cutoff, on a neutral periodic film of Zr10Hf10O40H18N6 with 14 Å of vacuum and a dipole correction. It was cut from the crystal's r²SCAN+rVV10 structure (indexed on a cell of 5.248, 5.039 and 5.061 Å at 90.0°, 90.2° and 90.0°), with a face of 7.142 × 7.275 Å at 60.9°. Hf and Zr fill alternate planes, which cross the film. Energies are on a 1×2 k-mesh that is shifted off Γ. Levels are on a 2×2 one with Γ, which can miss a band's edge, and so are HSE06's energies, as differences from r²SCAN+rVV10's. One-shot HSE06 is HSE06's energy and levels on r²SCAN+rVV10's orbitals, without self-consistency. There is no vibrational energy, substrate or electrode. The learned potential PET-MAD, with an electrostatic term of ours, relaxed 1582 arrangements of a face on 1 cut of the crystal, with the inside held, and then 48 whole films. With its steps, r²SCAN+rVV10 relaxed 5 structures, and this is the lowest that keeps the phase. The others ended +0.04, +0.04, +0.21 and +0.26 eV from it. No larger cell was searched, and no other phase unless the film fell into it. Every atom was free, with no symmetry. The other functionals' values are single points on that structure and on its crystal's. By our own marks, a film keeps its phase if at most a twentieth of its middle layers' bonds break, as few are new, and as vectors they lie within 0.35 Å of the crystal's on average. A bond that moves by over 1.2 Å counts as broken.", "known_errors": ["r²SCAN+rVV10's adsorption energies of water, with no vibrations, against 10 heats measured on oxides' powders: 39% off on average (our mark is 25%), and 10 are too large in size; the changes between them are 59% off (mark 50%), and 26 of 33 go the right way. This missed our marks.", "r²SCAN+rVV10's adsorption energies of water and ammonia, with no vibrations, against 6 from thermal desorption off single faces of TiO2 and MgO: 24% off on average (our mark is 25%), and 5 are too large in size; the changes between them are 40% off (mark 50%), and 6 of 6 go the right way. This met our marks.", "r²SCAN+rVV10's surface energies with water, against 7 measured on powders: 62% off on average (our mark is 25%), and 0 are too large in size; the changes between them are 92% off (mark 50%), and 13 of 17 go the right way. This missed our marks.", "The crystals' ionisation energies in HSE06, one-shot or self-consistent, against 9 from photoemission on oxides and GaN: 7% off on average (our mark is 10%), and 3 are too large in size; the changes between them are 71% off (mark 50%), and 24 of 27 go the right way. This missed our marks.", "A search with twice the effort, from another seed, found a lower form, by over 0.02 J/m², in 3 of 34 films with an ending or moved ions that keep their phase. The largest gain was 0.09 J/m², or 8% of their mean surface energy.", "The records give the forms so found, but a film with no such start may have missed as much.", "With hydrogen on the faces, the levels depend on which of several nearly tied arrangements is lowest. In 33 of our first 94 watered films with several forms, those within 0.1 eV of each other differed by over 0.5 eV in the vacuum's step, and by up to 1.9 eV, or 30% of an ionisation energy.", "In PBEsol, Quantum ESPRESSO's energies for each area differ from VASP's by 1.1% on average, in 82 of our bare films.", "On average over the 306 of our bare Hf0.5Zr0.5O2 films that had both, one-shot HSE06 differs from self-consistent HSE06 by 0.2% in the energy for each area, +0.05 eV (+0.6%) in the ionisation energy and +0.13 eV (+2.4%) in the gap."], "doubts": ["Some of these results are doubtful; see the notes after them."], "thickness_at_the_crystal's_density_nm": 1.47, "r²SCAN+rVV10_phase": "Of the 53 bonds that its middle has as cut, it has broken 0, and it has made 0 new. As vectors they lie 0.10 Å from the crystal's. The coordination there is 6.6. So it keeps its phase.", "energies": {"about": "The film's energy over that of its crystal and the gases, for the area of its two faces, so it's their mean. The cell takes up 6 NH3, as free molecules at 0 K.", "excess_energy_J_per_m2": {"r²SCAN+rVV10": 0.5, "r²SCAN": 0.445, "PBEsol": 0.326, "LDA": 0.147, "one-shot HSE06": 0.5, "spread_as_percent_of_the_main_value": 71}, "the_compound's_usual_phase": "monoclinic (P2₁/c)", "the_film's_energy_over_that_phase's_crystal_and_the_gases_meV_per_cation": {"r²SCAN+rVV10": 180.4, "r²SCAN": 180.8, "PBEsol": 147.7, "LDA": 85.0, "one-shot HSE06": 207.9}, "its_own_crystal's_part_of_that_meV_per_cation": {"r²SCAN+rVV10": 38.7, "r²SCAN": 54.6, "PBEsol": 55.2, "LDA": 43.3, "one-shot HSE06": 66.1}, "coverage": "6.61 × (NH3 taken up) per nm²", "energy_of_the_change_from_the_bare_film_eV": {"for": "each (NH3 taken up)", "r²SCAN+rVV10": -1.097, "r²SCAN": -0.914, "PBEsol": -0.967, "LDA": -1.363, "one-shot HSE06": -0.751, "methods_agree_on_the_sign": "yes"}}, "r²SCAN+rVV10_stress": {"about": "The film's stress beyond its crystal's, as the mean of its two faces. It's positive where a face would shrink, and x is along the cell's first axis.", "excess_stress_N_per_m": {"xx": -0.14, "yy": 0.23, "xy": 0.14}}, "r²SCAN+rVV10_polarisation": {"the_crystal's_bound_charge_by_formal_charges": "0.87 e on each face of the cell (31 μC/cm²), positive on the bottom", "cations'_mean_shift_against_the_anions_along_x_y_and_the_normal_A": {"in_the_crystal": [0.204, -0.127, -0.16], "in_the_film's_middle": [0.201, -0.113, -0.061]}, "about_that_shift": "The film's is the crystal's, plus the mean change in each middle cation's offset from the centre of the 8 anions that are its nearest in the unstrained crystal. ", "that_shift_in_the_middle_along_the_crystal's_as_percent_of_it": 78}, "levels_eV": {"the_top's_vacuum_over_the_bottom's": {"r²SCAN+rVV10": 1.34, "r²SCAN": 1.34, "PBEsol": 1.2, "LDA": 1.21}, "about_the_edges": "Against the vacuum beside each face. The film's own edges are its last filled and first empty levels, wherever in the film they lie. The crystal's edges are those of the bulk, placed by the mean potential at the middle layers' cations, so they leave out surface states and confinement.", "the_film's_own_edges": {"r²SCAN+rVV10": {"top": {"ionisation_energy": 4.4, "electron_affinity": 1.92}, "bottom": {"ionisation_energy": 3.06, "electron_affinity": 0.58}, "gap": 2.48}, "one-shot HSE06": {"top": {"ionisation_energy": 5.15, "electron_affinity": 2.0}, "bottom": {"ionisation_energy": 3.81, "electron_affinity": 0.66}, "gap": 3.15}}, "the_crystal's_edges": {"r²SCAN+rVV10": {"top": {"ionisation_energy": 5.27, "electron_affinity": 0.72}, "bottom": {"ionisation_energy": 3.93, "electron_affinity": -0.61}, "gap": 4.55}, "one-shot HSE06": {"top": {"ionisation_energy": 6.02, "electron_affinity": 0.24}, "bottom": {"ionisation_energy": 4.68, "electron_affinity": -1.09}, "gap": 5.78}}, "change_in_the_crystal's_ionisation_energy_from_the_bare_film_as_the_faces'_mean": {"r²SCAN+rVV10": -2.71, "one-shot HSE06": -2.71, "methods_agree_on_the_sign": "yes"}}, "r²SCAN+rVV10_structure": {"about": "Coordinations are Hoppe's effective ones, with their weighted bond lengths. An anion's charge is Bader's, with its hydrogens'. A face's anions are those down to 1.2 Å under its outer layer of cations.", "space_group_within_0.05_A": "P1", "its_cut_leaves_two_like_faces": false, "the_crystal": {"coordination": 6.8, "bond_A": 2.139, "bader_charge_e": 2.67, "anions": ["4 O on 3 cations at 2.11 Å, -1.33 e", "4 O on 4 cations at 2.18 Å, -1.35 e"]}, "layers_of_cations_from_the_top": {"coordination": [6.5, 6.6, 6.6, 6.7, 6.3], "bond_A": [2.146, 2.134, 2.133, 2.133, 2.136], "bader_charge_e": [2.65, 2.67, 2.67, 2.67, 2.64]}, "spacings_between_them_A": [2.945, 2.964, 2.977, 2.876], "their_changes_from_the_crystal's_percent": [-0.1, 0.5, 1.0, -2.5], "each_face's_anions_and_any_foreign_ones_inside": {"top": ["3 NH3 on 1 cation at 2.39 Å, +0.03 e", "2 O on 2 cations at 2.05 Å, -1.30 e", "4 O on 3 cations at 2.13 Å, -1.33 e", "2 O on 4 cations at 2.19 Å, -1.34 e"], "bottom": ["3 NH3 on 1 cation at 2.41 Å, +0.02 e", "2 O on 2 cations at 2.06 Å, -1.31 e", "3 O on 3 cations at 2.13 Å, -1.33 e", "3 O on 4 cations at 2.20 Å, -1.36 e"]}, "cell_A": [[7.142, 0.0, 0.0], [3.541, 6.355, 0.0], [0.0, 0.0, 32.1]], "fractional_positions": {"H": "0.9248 0.1248 0.7815; 0.1601 0.9114 0.7768; 0.3789 0.5538 0.7734; 0.9908 0.5513 0.7701; 0.5989 0.3319 0.7608; 0.7499 0.5829 0.7605; 0.1254 0.1306 0.7551; 0.3628 0.3664 0.7440; 0.8099 0.7676 0.7435; 0.3581 0.8548 0.2572; 0.7519 0.9956 0.2560; 0.8314 0.1679 0.2469; 0.9834 0.5358 0.2451; 0.5261 0.6055 0.2443; 0.5895 0.7869 0.2305; 0.5885 0.2243 0.2293; 0.1881 0.3458 0.2204; 0.9543 0.3531 0.2185", "N": "0.0503 0.0433 0.7621; 0.4528 0.4443 0.7510; 0.8686 0.6078 0.7494; 0.5186 0.7434 0.2528; 0.6963 0.1585 0.2526; 0.0548 0.3782 0.2369", "O": "0.2509 0.2530 0.7205; 0.7305 0.9815 0.7118; 0.3246 0.8533 0.7032; 0.8008 0.3230 0.6988; 0.1357 0.6509 0.6864; 0.6788 0.6810 0.6638; 0.1302 0.1740 0.6520; 0.5008 0.2777 0.6506; 0.9260 0.9560 0.6279; 0.4028 0.6509 0.6170; 0.9931 0.5389 0.6140; 0.4756 0.9930 0.6101; 0.8021 0.3401 0.5911; 0.3350 0.3587 0.5704; 0.7925 0.8653 0.5623; 0.1742 0.9553 0.5584; 0.5902 0.6429 0.5343; 0.0585 0.3384 0.5246; 0.6507 0.2278 0.5214; 0.1361 0.6780 0.5189; 0.4611 0.0252 0.5004; 0.9941 0.0416 0.4780; 0.4477 0.5484 0.4692; 0.8372 0.6437 0.4654; 0.2422 0.3226 0.4427; 0.7146 0.0278 0.4339; 0.3108 0.9104 0.4305; 0.7960 0.3679 0.4248; 0.1243 0.7182 0.3999; 0.6504 0.7376 0.3859; 0.4695 0.3359 0.3794; 0.1220 0.2054 0.3754; 0.8607 0.0307 0.3506; 0.9819 0.5667 0.3443; 0.4292 0.6434 0.3361; 0.4770 0.0485 0.3284; 0.7972 0.3977 0.3056; 0.2938 0.4279 0.2926; 0.1406 0.9926 0.2880; 0.8706 0.7742 0.2790", "Hf": "0.9925 0.9914 0.6894; 0.9990 0.4600 0.6836; 0.6689 0.6749 0.5964; 0.6509 0.1660 0.5943; 0.3273 0.3575 0.5037; 0.3120 0.8490 0.5011; 0.9803 0.0451 0.4112; 0.9837 0.5193 0.4085; 0.5860 0.2939 0.3205; 0.6753 0.7190 0.3191", "Zr": "0.4821 0.5415 0.6815; 0.4687 0.0249 0.6805; 0.1476 0.2142 0.5898; 0.1323 0.7073 0.5875; 0.8028 0.9018 0.4985; 0.7927 0.3938 0.4954; 0.4656 0.5957 0.4069; 0.4591 0.0697 0.4012; 0.1007 0.7657 0.3191; 0.1357 0.2563 0.3107"}}, "notes_on_the_results": {"doubts": ["The first empty level of the film lies so near the vacuum's that it may be a state of the vacuum.", "By formal charges, the crystal's polarisation and any moved ions leave over 11 μC/cm² on each face. So its energy and stress include those of the field and the changed polarisation throughout it, and aren't its faces' own."]}, "run_times": ["a crystal's r²SCAN+rVV10 relaxation in VASP, with steps from PET-MAD, 2 runs (12 atoms): 255 to 281 s each on 16 vCPUs (AMD EPYC, Intel Xeon).", "a search of the faces with the learned potential PET-MAD, 5 runs (60 to 84 atoms): 336 to 2,807 s each on 16 vCPUs (AMD EPYC, Intel Xeon).", "a film's r²SCAN+rVV10 relaxation in VASP, with steps from PET-MAD, 11 runs (60 to 84 atoms): 711 to 2,442 s each on 16 vCPUs (AMD EPYC, Intel Xeon).", "relaxations with the learned potential PET-MAD, 2 runs (60 to 84 atoms): 71 to 122 s each on 8 vCPUs (Intel Xeon).", "a film's single points in VASP, in r²SCAN+rVV10, r²SCAN, PBEsol and the LDA, with Bader's charges by critic2, 2 runs (60 to 84 atoms): 1,193 to 1,563 s each on 16 vCPUs (AMD EPYC).", "a film's one-shot HSE06 single point in VASP, after one in r²SCAN+rVV10 (84 atoms): 1,323 s on 32 vCPUs (Intel Xeon).", "a crystal's single points in VASP, in r²SCAN+rVV10, r²SCAN, PBEsol and the LDA, with Bader's charges by critic2 (12 atoms): 248 s on 8 vCPUs (AMD EPYC).", "a crystal's one-shot HSE06 single point in VASP, after one in r²SCAN+rVV10, 3 runs (12 atoms): 174 to 248 s each on 8 vCPUs (AMD EPYC).", "a crystal's single points in VASP, in r²SCAN+rVV10, r²SCAN, PBEsol and the LDA, with Bader's charges by critic2, 2 runs (12 atoms): 169 to 322 s each on 16 vCPUs (AMD EPYC).", "a film's one-shot HSE06 single point in VASP, after one in r²SCAN+rVV10 (60 atoms): 1,183 s on 16 vCPUs (Intel Xeon).", "a molecule's r²SCAN+rVV10 relaxation in VASP, and its single points in the other functionals (4 atoms): 344 s on 16 vCPUs (Intel Xeon)."]}